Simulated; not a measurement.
{"formula": "RhRuS4", "space_group": "P2_1/c", "property": "plasma frequency and Fermi velocity", "method": {"name": "r²SCAN", "program": "The DFT code and BoltzTraP2 26.3.1", "known_error": "In our tests on 28 metals, its plasma frequencies missed the measured ones by 13% in the median and were mostly too high, most of all in the magnets Fe and FeSn, at 1.7 and 2.6 times the measured."}, "notes": ["BoltzTraP2 interpolated the bands from 428 irreducible k-points. The sums over the Fermi surface are at 300 K, without spin–orbit coupling. The plasma frequency is Drude's, unscreened. All electrons are taken to have one mean free path λ, which isn't calculated. Correlations that make electrons heavier are left out.", "These are the figures of the magnetic order that is given, and can change much with that order."], "caution": "The crystal's structure or ground state is in some doubt; see the notes after the results.", "structure": {"cell": {"a": 5.652, "b": 5.678, "c": 5.703, "beta": 89.45}, "sites": [["Rh", "2a", 0, 0, 0], ["Ru", "2d", 0.5, 0, 0.5], ["S", "4e", 0.1148, 0.109, 0.393], ["S", "4e", 0.3913, 0.6159, 0.3844]], "relaxed_in": "r²SCAN", "starting_structure": "a calculated one from the Materials Project"}, "values": {"plasma_frequency_eV": 1.64, "rms_fermi_velocity_1e5_m_per_s": 2.36, "resistivity_times_mean_free_path_1e-16_ohm_m2": 47.3, "lowest_plasma_frequency_eV": 0.99, "highest_plasma_frequency_eV": 2.32, "resistivity_times_mean_free_path_along_best_axis_1e-16_ohm_m2": 26.1, "resistivity_times_mean_free_path_along_worst_axis_1e-16_ohm_m2": 103}, "ground_state": {"method": "r²SCAN", "program": "dft", "energy_above_hull_meV_per_atom": 53, "magnetic_order": "antiferromagnetic"}, "notes_on_the_results": {"notes": ["The plasma frequency is 2.32 eV along b, 1.31 at 3° from the normal to the ab plane and 0.99 at 3° from a, with a root mean square of 1.64. On their own k-mesh, these sums have 0.28 states per eV and atom at the Fermi level.", "The resistivity times λ is 26.1 × 10⁻¹⁶ Ω m² along b, 64.6 at 9° from the normal to the ab plane and 103 at 9° from a, with a harmonic mean of 47.3.", "The remaining notes are on the crystal's structure and ground state.", "DFT often gives a metal weak moments that the real one lacks, so this one's may not be real.", "The ground state leaves out spin–orbit coupling, which is strong on Rh, and can change or remove the moments, and with them the order and any gap."]}, "run_times": {"this_property": ["r²SCAN single point with band energies, 5 runs (24 atoms, 252 k-points, spin-polarised): from 51 s (bands at 60 k-points) to 2.1 min (bands at 320 k-points) on 16 vCPUs (AMD EPYC), summing to 7.7 min.", "BoltzTraP2, band interpolation and Boltzmann transport, 3 runs (24 atoms, 16 bands): from 3 s (60 irreducible k-points) to 4 s (428 irreducible k-points) on 4 vCPUs (Intel Xeon), summing to 11 s.", "Together these used 2.1 vCPU-hours."]}}